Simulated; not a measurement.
{"material": "amorphous Al₀.₆Sc₀.₄O₁.₂₉N₀.₁₄ on monolayer WS₂", "family": "amorphous insulators on monolayer channels", "design": {"channel": "WS2", "host": "Al", "guest": "Sc", "share": 0.4, "nitrogen": 0.1}, "what": "one periodic stack of amorphous Al₀.₆Sc₀.₄O₁.₂₉N₀.₁₄ and monolayer WS₂, with two interfaces", "formula": "Al33Sc22W12H8N9O73S24", "method": "A stack is periodic, with one perfect trigonal prismatic sheet of 12 formula units between the two faces of a film of the insulator. The film was melted and quenched alone by the learned potential PET-MAD, with every mass set to 25 u, and four hydrogens on each face, which extra anions balance (two H₂O in an oxide). Restraints kept it within 21 Å, the anions apart, and each hydrogen on an anion near its face. That potential, with D3's dispersion, laid the sheet on the film and set the stack's height. Then r²SCAN+rVV10 relaxed its atoms for up to about eight steps at Γ, and r²SCAN at one other k-point lined up the sheet and the film's middle by the potentials at their atoms. The insulator's edges are medians over 6 cells of the glass alone, which PET-MAD quenched and r²SCAN relaxed. They are from PBE0 with 1/ε∞ of exact exchange, in one snapshot of PET-MAD's zero-point and 300 K vibrations. The sheet is cut from the 2H crystal, as r²SCAN+rVV10 relaxes that. Its edges are the free sheet's in HSE06, each moved as spin–orbit coupling moves r²SCAN's. The code is our DFT code, but for the crystal, the spin–orbit shifts and the glass's ε∞, which are VASP's.", "check_against_measurements": {"summary": "This method failed its check, against 20 barriers for holes by photoemission on MoS₂ and WS₂ of one or more layers. A change of insulator was 1.31 eV off (root mean square), where 0.5 was allowed and predicting no change gives 1.28. The values were 1.0 eV off, and the worst, one each of TiO₂ and ZnO, 2.5 eV. Three changes of channel on silica were 0.95 eV off, against 0.57. Six conduction edges by internal photoemission were from 0.4 eV too low to 1.4 eV too high. These figures are from before hydrogen was tethered to the anions in the melt. The channel's gap, which the barrier for electrons subtracts, is unchecked, as are the density, the permittivity and the bonds.", "properties": {}}, "caveats": ["The barriers rest on the dipoles of the film's faces, which the potential and the assumed amount of hydrogen set, and the standard errors leave that out. The potential feels no long-range field, and nothing keeps a film unpolarised. So a stack's barriers are for the film's middle, between faces whose own can differ by 2 eV. An insulator that is grown on a sheet may meet it quite differently, and its screening of the sheet's gap isn't included.", "A stack has a gap if r²SCAN gives it over 0.3 eV at its one k-point. The others are averaged in, and the mean is unsound if they are the majority.", "By our own rule, a cell is partly crystallised if its cations' strongest Bragg peak is over half a perfect crystal's. Glassy ones have 0.15 to 0.4 of it, and some lie between.", "The hybrid's gaps of these glasses can miss those of real films by about 2 eV either way. Silica's is 9.9 eV against a measured 8.9 (Afanas'ev and Stesmans, 2000).", "The quick quench leaves defects in some films, such as molecules of water, or silicon with under four anions."], "against_photoemission": "This very pair wasn't compared. In the check's Al₂O₃ on monolayer WS₂, the barrier for holes is 0.32 eV above one group's measured value. Nitrogen moves the valence edge, and this design may miss by another amount.", "this_stack": {"electron_barrier_ev": 1.625, "hole_barrier_ev": 2.212, "r2scan_gap_at_one_k_point_ev": 2.297}, "mean_of_all_stacks": {"electron_barrier_ev": 2.027, "hole_barrier_ev": 1.811, "percent_with_a_gap": 100.0}, "partly_crystallised": false, "strongest_bragg_peak_of_the_cations": 0.183, "closest_pair_across_without_hydrogen": {"atoms": "S–O", "angstrom": 2.85}, "hydrogens_on_no_anion": 0, "oxygens_with_two_or_more_hydrogens": 0, "quench_ps": 14.1, "structure_from_learned_potential": {"lattice_angstrom": [[10.97, 0.0, 0.0], [-5.485, 9.5, 0.0], [0.0, 0.0, 25.198]], "sites_fractional": [["W", 0.171, 0.658, 0.0584], ["S", 0.8389, 0.3255, 0.9955], ["S", 0.8385, 0.324, 0.1176], ["W", 0.3385, 0.991, 0.058], ["S", 0.0051, 0.6586, 0.9961], ["S", 0.0043, 0.6583, 0.1203], ["W", 0.1721, 0.1584, 0.0582], ["S", 0.8371, 0.8236, 0.9967], ["S", 0.8387, 0.8262, 0.12], ["W", 0.3383, 0.4909, 0.0591], ["S", 0.0059, 0.1577, 0.9958], ["S", 0.0052, 0.1592, 0.1197], ["W", 0.5049, 0.8248, 0.0588], ["S", 0.174, 0.493, 0.9964], ["S", 0.1702, 0.491, 0.1203], ["W", 0.5048, 0.3245, 0.0591], ["S", 0.1714, 0.9915, 0.996], ["S", 0.1729, 0.9918, 0.1193], ["W", 0.6708, 0.6572, 0.0595], ["S", 0.3389, 0.3252, 0.9968], ["S", 0.3372, 0.3241, 0.1211], ["W", 0.8389, 0.9923, 0.0579], ["S", 0.5049, 0.657, 0.9977], ["S", 0.5031, 0.6585, 0.1213], ["W", 0.6705, 0.157, 0.0573], ["S", 0.3385, 0.8239, 0.9965], ["S", 0.3376, 0.8244, 0.1205], ["W", 0.8382, 0.4925, 0.0578], ["S", 0.5039, 0.1584, 0.996], ["S", 0.5052, 0.1568, 0.1202], ["W", 0.0052, 0.8247, 0.0581], ["S", 0.6704, 0.4917, 0.9969], ["S", 0.6727, 0.491, 0.1211], ["W", 0.0065, 0.3249, 0.0571], ["S", 0.6716, 0.9906, 0.9962], ["S", 0.6734, 0.9933, 0.1194], ["N", 0.8443, 0.6518, 0.4675], ["O", 0.5863, 0.8195, 0.5807], ["Al", 0.0466, 0.7729, 0.4511], ["O", 0.3656, 0.6112, 0.506], ["O", 0.4943, 0.7896, 0.9002], ["O", 0.9071, 0.8789, 0.6111], ["O", 0.458, 0.0486, 0.3624], ["O", 0.4598, 0.3427, 0.7702], ["Al", 0.0555, 0.336, 0.6053], ["Sc", 0.1025, 0.0889, 0.2799], ["O", 0.4587, 0.391, 0.5419], ["O", 0.3721, 0.2175, 0.3866], ["Al", 0.8155, 0.2809, 0.5388], ["O", 0.3485, 0.7378, 0.4031], ["O", 0.7007, 0.6086, 0.7351], ["O", 0.004, 0.9494, 0.7099], ["Al", 0.8566, 0.5206, 0.5809], ["Al", 0.4042, 0.3789, 0.4118], ["Al", 0.748, 0.0888, 0.8099], ["O", 0.6415, 0.9564, 0.4303], ["O", 0.6818, 0.8371, 0.675], ["O", 0.759, 0.3533, 0.4142], ["Al", 0.5489, 0.452, 0.6037], ["Al", 0.5209, 0.0369, 0.5202], ["O", 0.5188, 0.1039, 0.2554], ["O", 0.6989, 0.0988, 0.5375], ["O", 0.9701, 0.79, 0.7901], ["O", 0.164, 0.4447, 0.6578], ["O", 0.5444, 0.8702, 0.2154], ["O", 0.4134, 0.0519, 0.5694], ["Sc", 0.7842, 0.9822, 0.6025], ["Al", 0.1298, 0.0665, 0.5052], ["Al", 0.7887, 0.2741, 0.6655], ["Al", 0.3137, 0.4314, 0.676], ["O", 0.0489, 0.1368, 0.4647], ["Al", 0.9516, 0.3958, 0.7831], ["O", 0.9678, 0.4444, 0.3278], ["Al", 0.3419, 0.4475, 0.5249], ["N", 0.22, 0.4932, 0.2615], ["O", 0.283, 0.7161, 0.6124], ["Al", 0.2886, 0.618, 0.7653], ["O", 0.9578, 0.6641, 0.6984], ["Al", 0.886, 0.7899, 0.3478], ["Al", 0.2864, 0.1917, 0.7566], ["O", 0.6461, 0.7308, 0.491], ["O", 0.2282, 0.981, 0.2992], ["O", 0.0159, 0.7616, 0.3789], ["O", 0.8684, 0.1756, 0.3898], ["Sc", 0.5787, 0.2337, 0.7691], ["O", 0.0557, 0.8829, 0.5084], ["O", 0.4105, 0.472, 0.3541], ["Sc", 0.6451, 0.1287, 0.3978], ["O", 0.7584, 0.4009, 0.5244], ["O", 0.1603, 0.3698, 0.547], ["Sc", 0.9316, 0.9564, 0.7853], ["N", 0.1415, 0.4536, 0.7868], ["Al", 0.1075, 0.2982, 0.8293], ["Al", 0.8594, 0.6215, 0.761], ["O", 0.6085, 0.0437, 0.7614], ["Sc", 0.8406, 0.7735, 0.5366], ["Sc", 0.1096, 0.6163, 0.6571], ["Al", 0.3701, 0.0927, 0.432], ["O", 0.176, 0.3262, 0.8923], ["O", 0.2159, 0.948, 0.651], ["Al", 0.5485, 0.9613, 0.271], ["Al", 0.5218, 0.7721, 0.5165], ["Al", 0.5318, 0.5324, 0.767], ["Al", 0.256, 0.6433, 0.4595], ["O", 0.9153, 0.2423, 0.8232], ["O", 0.6808, 0.0049, 0.3209], ["O", 0.8528, 0.9657, 0.5297], ["N", 0.3545, 0.0531, 0.7471], ["O", 0.6319, 0.2552, 0.6933], ["Al", 0.6922, 0.6606, 0.4381], ["O", 0.4206, 0.8573, 0.5101], ["Al", 0.732, 0.4575, 0.461], ["O", 0.9927, 0.1666, 0.6341], ["O", 0.9419, 0.971, 0.3333], ["Sc", 0.6132, 0.5653, 0.3181], ["N", 0.8972, 0.3702, 0.6037], ["Sc", 0.4698, 0.7373, 0.6431], ["O", 0.2283, 0.7259, 0.728], ["O", 0.3991, 0.5603, 0.7271], ["Al", 0.6747, 0.9844, 0.7053], ["Al", 0.3736, 0.1975, 0.5574], ["Al", 0.8649, 0.0814, 0.3318], ["O", 0.5341, 0.1315, 0.4621], ["O", 0.5824, 0.4695, 0.4357], ["N", 0.736, 0.583, 0.602], ["O", 0.3112, 0.1387, 0.4897], ["O", 0.4421, 0.5233, 0.6274], ["O", 0.4978, 0.5747, 0.2607], ["Sc", 0.8042, 0.729, 0.6663], ["O", 0.2908, 0.369, 0.4617], ["O", 0.8404, 0.0593, 0.7432], ["N", 0.8227, 0.456, 0.7938], ["Sc", 0.03, 0.2236, 0.719], ["O", 0.621, 0.3792, 0.3074], ["O", 0.4802, 0.9072, 0.6843], ["Sc", 0.4004, 0.6799, 0.2379], ["Sc", 0.5459, 0.8119, 0.3718], ["O", 0.2395, 0.2524, 0.6942], ["O", 0.1899, 0.1342, 0.5704], ["O", 0.6476, 0.1682, 0.8414], ["O", 0.8266, 0.6566, 0.2964], ["Sc", 0.431, 0.1912, 0.3117], ["Sc", 0.0939, 0.0398, 0.6379], ["Sc", 0.8331, 0.0637, 0.4699], ["O", 0.0294, 0.6642, 0.5899], ["O", 0.5431, 0.6199, 0.8238], ["Al", 0.3317, 0.4316, 0.2885], ["O", 0.2337, 0.9192, 0.4257], ["O", 0.0382, 0.9816, 0.218], ["Sc", 0.8243, 0.4765, 0.2903], ["O", 0.9885, 0.2049, 0.2869], ["O", 0.3014, 0.2581, 0.2785], ["N", 0.1165, 0.1583, 0.7893], ["O", 0.4625, 0.2688, 0.622], ["Al", 0.5583, 0.7794, 0.8388], ["O", 0.4128, 0.8113, 0.3056], ["O", 0.9093, 0.4033, 0.2331], ["O", 0.726, 0.0976, 0.6494], ["O", 0.1379, 0.6929, 0.4861], ["O", 0.9165, 0.3345, 0.7159], ["Al", 0.0379, 0.3856, 0.2742], ["N", 0.6971, 0.734, 0.3728], ["O", 0.7337, 0.9271, 0.8295], ["Sc", 0.2197, 0.8063, 0.5566], ["O", 0.1337, 0.4688, 0.4373], ["O", 0.4259, 0.7811, 0.7925], ["Sc", 0.4341, 0.0849, 0.6564], ["Sc", 0.9491, 0.3828, 0.4021], ["Sc", 0.268, 0.8488, 0.359], ["O", 0.9242, 0.2779, 0.4882], ["Al", 0.1083, 0.3196, 0.4769], ["Al", 0.4159, 0.9105, 0.7505], ["Sc", 0.1286, 0.8631, 0.7269], ["H", 0.2208, 0.9447, 0.2637], ["H", 0.9552, 0.9056, 0.2023], ["H", 0.8943, 0.3822, 0.1954], ["H", 0.5217, 0.1219, 0.2176], ["H", 0.8111, 0.4671, 0.8334], ["H", 0.6875, 0.2261, 0.8724], ["H", 0.5359, 0.8797, 0.9171], ["H", 0.2386, 0.422, 0.9024]]}, "structure_after_r2scan": {"lattice_angstrom": [[10.97, 0.0, 0.0], [-5.485, 9.5, 0.0], [0.0, 0.0, 25.198]], "sites_fractional": [["W", 0.1706, 0.6465, 0.0545], ["S", 0.8379, 0.3137, 0.9913], ["S", 0.8383, 0.3124, 0.1147], ["W", 0.3378, 0.9798, 0.0545], ["S", 0.0048, 0.6472, 0.9919], ["S", 0.0042, 0.6468, 0.1169], ["W", 0.1716, 0.1467, 0.0542], ["S", 0.8369, 0.8121, 0.9924], ["S", 0.8384, 0.8145, 0.1165], ["W", 0.338, 0.4798, 0.0548], ["S", 0.0054, 0.1463, 0.9912], ["S", 0.0051, 0.1478, 0.1162], ["W", 0.5055, 0.8137, 0.0547], ["S", 0.1729, 0.4819, 0.9921], ["S", 0.17, 0.4791, 0.1165], ["W", 0.5048, 0.3135, 0.055], ["S", 0.1716, 0.9799, 0.9918], ["S", 0.1726, 0.9805, 0.1162], ["W", 0.6705, 0.646, 0.0553], ["S", 0.3393, 0.3139, 0.9924], ["S", 0.3374, 0.3127, 0.1172], ["W", 0.8385, 0.9811, 0.0539], ["S", 0.5052, 0.6464, 0.993], ["S", 0.5031, 0.6467, 0.1177], ["W", 0.6711, 0.1453, 0.0536], ["S", 0.3378, 0.8133, 0.993], ["S", 0.3373, 0.8124, 0.117], ["W", 0.838, 0.4809, 0.054], ["S", 0.504, 0.1468, 0.9921], ["S", 0.5056, 0.1461, 0.1167], ["W", 0.0052, 0.8137, 0.0544], ["S", 0.6703, 0.4804, 0.9924], ["S", 0.672, 0.4795, 0.1173], ["W", 0.0058, 0.3133, 0.0532], ["S", 0.671, 0.9789, 0.9915], ["S", 0.6731, 0.9812, 0.1162], ["N", 0.846, 0.6567, 0.4682], ["O", 0.5892, 0.8226, 0.5816], ["Al", 0.049, 0.7774, 0.4521], ["O", 0.3675, 0.6158, 0.5072], ["O", 0.4919, 0.7963, 0.9001], ["O", 0.9065, 0.8818, 0.6121], ["O", 0.4585, 0.0524, 0.3645], ["O", 0.4611, 0.3455, 0.7713], ["Al", 0.0568, 0.3394, 0.6066], ["Sc", 0.1023, 0.0924, 0.2793], ["O", 0.4603, 0.3955, 0.5433], ["O", 0.3723, 0.2208, 0.388], ["Al", 0.817, 0.2853, 0.5394], ["O", 0.3504, 0.7425, 0.4045], ["O", 0.7022, 0.6134, 0.7373], ["O", 0.0017, 0.9483, 0.7104], ["Al", 0.8584, 0.5241, 0.5823], ["Al", 0.405, 0.3824, 0.4129], ["Al", 0.7481, 0.09, 0.8117], ["O", 0.6422, 0.9614, 0.4316], ["O", 0.682, 0.8402, 0.6765], ["O", 0.7607, 0.3583, 0.415], ["Al", 0.5498, 0.4552, 0.6053], ["Al", 0.5227, 0.0421, 0.5216], ["O", 0.5217, 0.1085, 0.2577], ["O", 0.7007, 0.103, 0.5385], ["O", 0.9715, 0.7928, 0.7912], ["O", 0.1652, 0.4485, 0.6592], ["O", 0.5404, 0.8723, 0.2157], ["O", 0.4144, 0.0559, 0.5708], ["Sc", 0.7855, 0.9861, 0.6036], ["Al", 0.1312, 0.071, 0.5063], ["Al", 0.7888, 0.2767, 0.6665], ["Al", 0.3146, 0.4343, 0.6775], ["O", 0.0502, 0.1408, 0.4653], ["Al", 0.9515, 0.3976, 0.7845], ["O", 0.9661, 0.4443, 0.3284], ["Al", 0.3431, 0.4516, 0.5261], ["N", 0.2181, 0.4957, 0.2621], ["O", 0.2855, 0.7214, 0.6137], ["Al", 0.2883, 0.6195, 0.7663], ["O", 0.959, 0.6657, 0.6998], ["Al", 0.8878, 0.7929, 0.3486], ["Al", 0.2875, 0.1948, 0.7579], ["O", 0.6489, 0.7381, 0.4914], ["O", 0.2282, 0.9849, 0.3006], ["O", 0.0184, 0.7655, 0.3798], ["O", 0.8691, 0.1786, 0.3904], ["Sc", 0.5814, 0.2372, 0.7706], ["O", 0.0572, 0.8873, 0.5093], ["O", 0.4097, 0.4752, 0.3554], ["Sc", 0.6463, 0.1344, 0.399], ["O", 0.7607, 0.4061, 0.5254], ["O", 0.1614, 0.3733, 0.5482], ["Sc", 0.9308, 0.9582, 0.786], ["N", 0.1407, 0.4535, 0.7866], ["Al", 0.1074, 0.3, 0.83], ["Al", 0.8604, 0.6238, 0.7626], ["O", 0.6096, 0.0468, 0.7625], ["Sc", 0.8429, 0.7791, 0.5374], ["Sc", 0.1112, 0.6204, 0.6578], ["Al", 0.3717, 0.0967, 0.4333], ["O", 0.1844, 0.3339, 0.8919], ["O", 0.2157, 0.9506, 0.6524], ["Al", 0.5492, 0.9642, 0.2717], ["Al", 0.5233, 0.777, 0.5174], ["Al", 0.5328, 0.5353, 0.7687], ["Al", 0.2572, 0.6464, 0.4604], ["O", 0.9159, 0.2434, 0.8247], ["O", 0.681, 0.0068, 0.3217], ["O", 0.8571, 0.9722, 0.531], ["N", 0.3541, 0.0549, 0.7486], ["O", 0.632, 0.2573, 0.6947], ["Al", 0.6938, 0.6656, 0.4389], ["O", 0.4225, 0.8625, 0.512], ["Al", 0.7329, 0.4621, 0.4621], ["O", 0.9937, 0.1703, 0.6355], ["O", 0.9437, 0.9739, 0.3333], ["Sc", 0.6128, 0.5683, 0.3194], ["N", 0.8987, 0.3735, 0.6048], ["Sc", 0.4717, 0.7405, 0.6439], ["O", 0.2307, 0.7299, 0.7289], ["O", 0.4006, 0.5628, 0.7289], ["Al", 0.6752, 0.9879, 0.7064], ["Al", 0.3746, 0.2017, 0.5586], ["Al", 0.8654, 0.0833, 0.3327], ["O", 0.5362, 0.1368, 0.4636], ["O", 0.5837, 0.4744, 0.4364], ["N", 0.7381, 0.5861, 0.6041], ["O", 0.3128, 0.1429, 0.491], ["O", 0.4434, 0.5273, 0.6291], ["O", 0.4964, 0.58, 0.2627], ["Sc", 0.8068, 0.7337, 0.668], ["O", 0.2924, 0.3736, 0.4629], ["O", 0.8413, 0.0619, 0.744], ["N", 0.8219, 0.4571, 0.7952], ["Sc", 0.0307, 0.2282, 0.7205], ["O", 0.6192, 0.3813, 0.3091], ["O", 0.4814, 0.9114, 0.6853], ["Sc", 0.3978, 0.6831, 0.24], ["Sc", 0.5471, 0.8172, 0.3731], ["O", 0.2399, 0.2545, 0.6955], ["O", 0.1908, 0.1373, 0.5717], ["O", 0.6472, 0.1685, 0.8431], ["O", 0.8267, 0.6575, 0.298], ["Sc", 0.4295, 0.1943, 0.3129], ["Sc", 0.0939, 0.0429, 0.6391], ["Sc", 0.8339, 0.067, 0.4708], ["O", 0.031, 0.6679, 0.5909], ["O", 0.5427, 0.6205, 0.8261], ["Al", 0.3301, 0.4353, 0.29], ["O", 0.2358, 0.9231, 0.4274], ["O", 0.0394, 0.9819, 0.2173], ["Sc", 0.822, 0.4765, 0.2918], ["O", 0.9881, 0.2064, 0.2874], ["O", 0.3008, 0.2623, 0.28], ["N", 0.1159, 0.1593, 0.7899], ["O", 0.4624, 0.2716, 0.6235], ["Al", 0.5581, 0.7811, 0.8395], ["O", 0.4128, 0.8158, 0.3067], ["O", 0.9022, 0.398, 0.234], ["O", 0.7261, 0.1006, 0.6504], ["O", 0.1397, 0.6965, 0.4872], ["O", 0.9149, 0.3363, 0.7173], ["Al", 0.0353, 0.3861, 0.2745], ["N", 0.6994, 0.7395, 0.3735], ["O", 0.7335, 0.9267, 0.8299], ["Sc", 0.2226, 0.8106, 0.5575], ["O", 0.1354, 0.4725, 0.4382], ["O", 0.4253, 0.7835, 0.7938], ["Sc", 0.4343, 0.0881, 0.6579], ["Sc", 0.9505, 0.3864, 0.4031], ["Sc", 0.2694, 0.8536, 0.3604], ["O", 0.9255, 0.2819, 0.4889], ["Al", 0.1097, 0.3233, 0.4778], ["Al", 0.4158, 0.9125, 0.7512], ["Sc", 0.1286, 0.8655, 0.7282], ["H", 0.2192, 0.9461, 0.2653], ["H", 0.9519, 0.9064, 0.204], ["H", 0.8828, 0.3723, 0.1968], ["H", 0.5261, 0.1285, 0.2202], ["H", 0.8096, 0.4666, 0.8349], ["H", 0.6848, 0.2234, 0.8749], ["H", 0.4359, 0.8409, 0.8982], ["H", 0.2646, 0.4263, 0.8964]]}, "definitions": "The barrier for holes is the channel's valence edge less the insulator's, and that for electrons is the insulator's conduction edge less the channel's. By our own rule, the glass's valence edge passes over one filled level for every 20 anions, which in oxides usually puts it 0.2 to 0.7 eV under the highest, and with nitrogen can put it further. Its conduction edge passes over up to as many empty levels that are spread over fewer than ten atoms.", "run_times": ["r²SCAN and HSE06 on the channel in our DFT code, 2 runs (3 to 12 atoms): 22 to 28 s each on 16 vCPUs (AMD EPYC, Intel Xeon).", "melt, quench and vibrations of the glass with PET-MAD, 6 runs (119 atoms): 2,508 to 2,598 s each on 4 vCPUs (AMD EPYC).", "r²SCAN relaxation of the glass in our DFT code, 6 runs (119 atoms): 114 to 399 s each on 16 vCPUs (AMD EPYC).", "levels of the glass in our DFT code, once with HSE06 and twice with dielectric-dependent PBE0, 6 runs (119 atoms): 229 to 362 s each on 16 vCPUs (AMD EPYC).", "melt and quench of the film with PET-MAD, 16 runs (145 atoms): 1,000 to 2,717 s each on 4 vCPUs (AMD EPYC, Intel Xeon).", "relaxation of the sheet on the film with PET-MAD and D3, 16 runs (181 atoms): 473 to 828 s each on 4 vCPUs (AMD EPYC).", "r²SCAN+rVV10 relaxation of the stack in our DFT code, 16 runs (181 atoms): 80 to 136 s each on 16 vCPUs (AMD EPYC, Intel Xeon)."]}